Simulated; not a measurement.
{"material": "C2/m Sr₂Ru₃O₁₀(10-1) on Fm-3m Pt(100)", "family": "joints between two conductors", "design": {"substrate": "Pt", "film": "Sr2Ru3O10", "fit": 1}, "method": "One abrupt interface between two stoichiometric slabs in vacuum, at 0 K, with the film strained to the substrate. Indices are on the axes of each space group's standard setting. Each crystal was relaxed beforehand in r²SCAN+rVV10 in VASP. The learned potential PET-MAD ranked its faces and endings, and with D3 chose the arrangement, and but for magnetic metals and some other magnets set the film's thinning and inner displacements and each slab's far face, which DFT holds as they are. r²SCAN+rVV10 in our DFT code (PAW, 480 eV, dipole correction) relaxed up to 6 Å on each side of the interface, and the same atoms of each slab alone, for up to three pairs of endings. The values are those of the pair with the highest work of separation less the cost of its two cuts, which is the potential's less what the bare slabs gain in DFT.", "check_against_measurements": {"summary": "The works were compared with published values for 30 pairs. The 6 pairs of solid elements, whose values rest on estimated surface energies, were 0.27 J/m² off (root mean square), but the 24 of a metal on a carbide, nitride or boride, mostly measured as liquid drops and then raised by 28% (the median by which the solid metals' calculated surface energies exceed their liquids' measured surface tensions), were 1.3 J/m² too high on average, and their differences hardly beat predicting none (1.15 against 1.26 J/m²). The work functions of 41 faces, nearly all of elements, were 0.31 eV off, and 0.11 eV too low on average. Works between other compounds, and the distance, are unchecked. About a fifth of the library was added after this comparison: most of its magnets, ordered alloys and semimetals, every crystal of over 24 atoms, and those with Pr, Nd or a noble gas.", "properties": {"work of separation": {"bar": "missed, with an error in a change of 1.18 J/m², against a bar of 0.45 and 1.44 for predicting no change", "least_change_taken_as_resolved": "1.45 J/m²"}, "contact potential": {"bar": "missed, with an error in a change of 0.41 eV, against a bar of 0.30 and 0.82 for predicting no change", "least_change_taken_as_resolved": "0.45 eV"}}}, "warnings": ["Nothing tests how far the two crystals would react in time, or whether this interface could be grown. Other faces, endings or oxygen contents can give very different values."], "caution": "Some of these results are doubtful; see the notes after them.", "substrate": {"formula": "Pt", "space_group": "Fm-3m", "lattice_lengths_A": [3.935, 3.935, 3.935], "face": "(100)", "cells_in_the_ending": 1, "outer_planes_before_relaxing": "Pt, Pt at 2.0 Å", "bare_work_function_eV": 5.83}, "film": {"formula": "Sr2Ru3O10", "space_group": "C2/m", "lattice_lengths_A": [11.014, 5.528, 6.541], "face": "(10-1)", "cells_in_the_ending": 1, "outer_planes_before_relaxing": "O₂, O₃ at 0.7 Å, Sr₂Ru₃ at 1.3 Å, O₃ at 1.8 Å", "on_the_relaxed_bare_face": "each element's outermost atom lies at a depth of 0.0 Å for O, 1.1 Å for Ru and 1.5 Å for Sr", "note": "The lattice lengths are the unstrained crystal's, and the bare levels the strained film's.", "bare_work_function_eV": 5.16}, "fit": "1 cell of Sr₂Ru₃O₁₀(10-1) on 8 of Pt(100), with [010] along [011], in 61.9 Å² and 108 atoms; the film is strained by +0.7% and −2.1% in the plane and +0.1% along its normal", "values": {"work_of_separation_J_per_m2": 2.26, "shortest_distance_across_A": 1.91, "contact_potential_eV": -0.67}, "standard_errors": {"work_of_separation_J_per_m2": 0.08, "contact_potential_eV": 0.38, "shortest_distance_across_A": 0.03}, "definitions": {"work_of_separation_J_per_m2": "The energy to part the interface into two relaxed slabs, with the film still strained.", "shortest_distance_across_A": "The shortest distance between an atom of the substrate and one of the film.", "contact_potential_eV": "The film's work function less the substrate's, on the bare faces that join.", "standard_errors": "Rough allowances for tied endings, a field in a slab, charge in r²SCAN's bands or a semimetal's gap on the k-mesh. They aren't statistical, and leave out the method's own error."}, "search": ["the learned potential PET-MAD, with D3's dispersion, relaxed 32 placings of 2 pairs of endings, and has a work of separation of 2.18 J/m² for this one", "Sr₂Ru₃O₁₀ ends, before relaxing and in one cell of its face, in O₂, O₃ at 0.7 Å, Sr₂Ru₃ at 1.3 Å, O₃ at 1.8 Å"], "other_endings": ["in the same DFT with Sr₂Ru₃O₁₀ ending in O, O at 0.5 Å, O₃ at 1.3 Å, Sr₂Ru₃ at 1.8 Å (the cut goes through a plane of O₂, and leaves it partly filled, with O), which ranks 0.13 J/m² behind: contact potential +0.08 eV and work of separation 2.10 J/m², with a bare work function of 5.92 eV for Sr₂Ru₃O₁₀ and O–Pt nearest across (its joined cell's furthest atom, of O, moved 0.82 Å)", "another pair of endings ties with the first, in this ranking or in the potential's alone, so its values could have come first"], "bonding": "shortest distance across 1.91 Å (O–Pt, the film's atom first); contacts within 1.17 times their covalent radii and 0.7 Å of both atoms' shortest: O–Pt 12.9 per nm² at 1.91–2.18 Å", "structure": {"cell_A": [[5.566, 0.0, 0.0], [0.0, 11.131, 0.0], [0.0, 0.0, 36.0]], "symbols": "Pt Pt Pt Pt Pt Pt Pt Pt Pt Pt Pt Pt Pt Pt Pt Pt Pt Pt Pt Pt Pt Pt Pt Pt Pt Pt Pt Pt Pt Pt Pt Pt Pt Pt Pt Pt Pt Pt Pt Pt Pt Pt Pt Pt Pt Pt Pt Pt O O O O O Sr Ru Ru Ru Sr O O O O O O O O O O Sr Ru Ru Ru Sr O O O O O O O O O O Sr Ru Ru Ru Sr O O O O O O O O O O Sr Ru Ru Ru Sr O O O O O", "substrate_atoms": 48, "positions_from_the_learned_potential_A": [[1.39, 1.39, 6.53], [5.57, 11.13, 8.44], [1.39, 1.39, 10.4], [5.55, 11.13, 12.33], [1.36, 1.43, 14.27], [5.56, 0.12, 16.11], [1.39, 4.18, 6.53], [5.57, 2.78, 8.44], [1.39, 4.17, 10.4], [5.56, 2.81, 12.36], [1.48, 4.14, 14.42], [0.19, 2.82, 16.46], [1.39, 6.96, 6.53], [5.57, 5.57, 8.44], [1.39, 6.96, 10.4], [0.02, 5.54, 12.41], [1.45, 6.84, 14.38], [0.46, 5.54, 16.55], [1.39, 9.74, 6.53], [5.57, 8.35, 8.44], [1.39, 9.74, 10.4], [0.01, 8.29, 12.35], [1.4, 9.69, 14.25], [0.12, 8.21, 16.25], [4.17, 1.39, 6.53], [2.78, 11.13, 8.44], [4.17, 1.39, 10.4], [2.77, 11.12, 12.33], [4.13, 1.44, 14.28], [2.76, 0.1, 16.14], [4.17, 4.18, 6.53], [2.78, 2.78, 8.44], [4.17, 4.17, 10.4], [2.78, 2.81, 12.36], [4.26, 4.17, 14.44], [2.95, 2.8, 16.45], [4.17, 6.96, 6.53], [2.78, 5.57, 8.44], [4.17, 6.96, 10.4], [2.8, 5.54, 12.4], [4.21, 6.92, 14.41], [3.22, 5.68, 16.56], [4.17, 9.74, 6.53], [2.78, 8.35, 8.44], [4.17, 9.74, 10.4], [2.79, 8.3, 12.36], [4.22, 9.7, 14.25], [2.95, 8.37, 16.3], [2.07, 1.11, 29.47], [4.93, 1.09, 29.46], [3.54, 3.06, 28.43], [0.72, 8.38, 28.9], [3.51, 8.18, 28.84], [0.71, 3.16, 28.25], [3.5, 1.29, 28.44], [2.03, 7.1, 28.3], [4.98, 7.1, 28.29], [0.72, 10.72, 27.97], [3.51, 5.89, 28.24], [0.72, 5.68, 28.36], [3.52, 10.74, 27.72], [4.9, 1.54, 26.9], [2.13, 1.56, 26.91], [4.87, 7.54, 26.47], [2.15, 7.52, 26.48], [0.74, 9.63, 25.78], [3.52, 3.73, 25.78], [0.73, 3.49, 25.72], [3.51, 9.9, 25.28], [0.73, 7.9, 25.17], [4.79, 2.38, 25.2], [2.24, 2.38, 25.2], [3.52, 6.06, 24.91], [0.74, 1.33, 24.63], [3.52, 1.08, 24.53], [0.72, 6.13, 24.67], [2.13, 8.25, 23.9], [4.91, 8.26, 23.9], [2.13, 3.17, 23.4], [4.9, 3.16, 23.4], [3.52, 5.19, 22.62], [0.9, 10.21, 22.47], [3.61, 9.98, 22.4], [0.62, 5.1, 22.44], [3.4, 3.51, 21.98], [2.13, 8.78, 22.04], [5.15, 8.84, 22.08], [0.75, 1.49, 22.12], [3.66, 7.66, 21.68], [0.78, 7.39, 21.58], [3.73, 1.77, 21.61], [4.63, 4.07, 20.58], [1.88, 3.68, 20.77], [5.15, 9.49, 20.24], [2.3, 9.1, 20.13], [1.26, 0.39, 19.88], [3.0, 5.44, 18.65], [0.25, 5.24, 18.61], [3.71, 0.26, 19.7], [1.02, 9.94, 19.01], [4.3, 3.95, 18.67], [1.78, 3.92, 18.76], [4.22, 7.4, 19.34], [0.24, 2.69, 18.52], [3.06, 2.44, 18.53], [0.61, 8.31, 18.14], [2.56, 9.99, 17.72], [5.26, 10.77, 17.94]], "relaxed_positions_A": [[1.39, 1.39, 6.53], [5.57, 11.13, 8.44], [1.39, 1.39, 10.4], [5.55, 11.13, 12.33], [1.36, 1.42, 14.27], [5.54, 0.11, 16.14], [1.39, 4.18, 6.53], [5.57, 2.78, 8.44], [1.39, 4.17, 10.4], [5.56, 2.81, 12.36], [1.45, 4.15, 14.38], [0.26, 2.79, 16.46], [1.39, 6.96, 6.53], [5.57, 5.57, 8.44], [1.39, 6.96, 10.4], [-0.0, 5.55, 12.41], [1.43, 6.87, 14.37], [0.44, 5.54, 16.55], [1.39, 9.74, 6.53], [5.57, 8.35, 8.44], [1.39, 9.74, 10.4], [0.0, 8.3, 12.35], [1.4, 9.7, 14.26], [0.11, 8.21, 16.29], [4.17, 1.39, 6.53], [2.78, 11.13, 8.44], [4.17, 1.39, 10.4], [2.77, 11.12, 12.34], [4.14, 1.43, 14.27], [2.75, 0.1, 16.15], [4.17, 4.18, 6.53], [2.78, 2.78, 8.44], [4.17, 4.17, 10.4], [2.78, 2.81, 12.35], [4.21, 4.18, 14.41], [3.04, 2.79, 16.44], [4.17, 6.96, 6.53], [2.78, 5.57, 8.44], [4.17, 6.96, 10.4], [2.79, 5.55, 12.39], [4.18, 6.92, 14.4], [3.2, 5.66, 16.57], [4.17, 9.74, 6.53], [2.78, 8.35, 8.44], [4.17, 9.74, 10.4], [2.79, 8.31, 12.35], [4.21, 9.7, 14.26], [2.93, 8.36, 16.31], [2.1, 1.16, 29.47], [4.97, 1.14, 29.46], [3.58, 3.11, 28.43], [0.76, 8.44, 28.9], [3.54, 8.23, 28.84], [0.74, 3.22, 28.25], [3.53, 1.35, 28.44], [2.07, 7.15, 28.29], [5.01, 7.15, 28.29], [0.75, 10.77, 27.97], [3.54, 5.94, 28.24], [0.76, 5.73, 28.36], [3.55, 10.8, 27.72], [4.93, 1.6, 26.9], [2.16, 1.61, 26.91], [4.91, 7.59, 26.47], [2.18, 7.58, 26.47], [0.77, 9.68, 25.78], [3.55, 3.79, 25.78], [0.76, 3.54, 25.72], [3.54, 9.95, 25.28], [0.77, 7.95, 25.17], [4.83, 2.43, 25.2], [2.27, 2.44, 25.2], [3.55, 6.12, 24.91], [0.77, 1.39, 24.63], [3.55, 1.13, 24.53], [0.76, 6.19, 24.67], [2.16, 8.3, 23.9], [4.94, 8.31, 23.9], [2.16, 3.22, 23.4], [4.94, 3.21, 23.39], [3.55, 5.24, 22.63], [0.92, 10.26, 22.47], [3.65, 10.04, 22.4], [0.65, 5.13, 22.46], [3.43, 3.56, 21.96], [2.16, 8.83, 22.03], [5.21, 8.89, 22.08], [0.8, 1.56, 22.13], [3.7, 7.7, 21.71], [0.82, 7.42, 21.61], [3.78, 1.82, 21.63], [4.65, 4.15, 20.58], [1.91, 3.7, 20.77], [5.14, 9.49, 20.22], [2.32, 9.11, 20.13], [1.3, 0.4, 19.94], [2.98, 5.48, 18.63], [0.26, 5.26, 18.58], [3.72, 0.26, 19.78], [1.04, 9.96, 19.01], [4.28, 3.96, 18.7], [1.79, 3.93, 18.76], [4.21, 7.42, 19.36], [0.23, 2.71, 18.5], [3.05, 2.43, 18.5], [0.58, 8.29, 18.19], [2.57, 9.98, 17.71], [5.28, 10.81, 17.98]], "largest_force_eV_per_A": 0.049}, "notes_on_the_results": {"warnings": ["The joined cell has rearranged, moving an atom of O in Sr₂Ru₃O₁₀ by 1.2 Å, and another search could end elsewhere."]}, "run_times": ["structure search with the learned potential PET-MAD and D3 (108 atoms): 367 s on 16 vCPUs (AMD EPYC).", "r²SCAN+rVV10 relaxation of a slab in our DFT code, 5 runs (48 to 108 atoms): 61 to 776 s each on 16 vCPUs (Intel Xeon).", "r²SCAN+rVV10 single point of a slab in our DFT code, 5 runs (48 to 108 atoms): 70 to 413 s each on 16 vCPUs (Intel Xeon)."]}